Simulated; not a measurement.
{"formula": "MgO", "space_group": "Fm-3m", "property": "the optical frequencies, with the atoms that move in each", "method": {"name": "lattice dynamics at Γ, starting from the crystal as relaxed in vdW-DF-cx", "program": "VASP 6.6.1", "run_in": "vdW-DF-cx", "as_run": ["VASP calculated the vibrations at Γ from displacements in vdW-DF-cx, for the relaxed crystal."], "in_general": "The harmonic frequencies at the zone centre of the primitive cell are calculated in the ground state's own method and magnetic order, for a metal or an insulator. They leave out the longitudinal shift, anharmonicity and the rest of the zone, so they can't show that a crystal is stable. Against 15 or more crystals' measurements, r²SCAN's and HSE06's highest frequency was typically 2 or 3% off, more if soft. Our DFT code gives the force constants, or VASP the forces on displaced atoms, from which our own scripts take them. The scripts impose the crystal's symmetry and the acoustic sum rule, and find the modes."}, "notes": ["VASP calculated the vibrations at Γ from displacements in vdW-DF-cx, for the relaxed crystal."], "structure": {"cell": {"a": 4.23}, "sites": [["Mg", "4a", 0, 0, 0], ["O", "4b", 0.5, 0.5, 0.5]], "relaxed_in": "vdW-DF-cx", "starting_structure": "a measured one from the Crystallography Open Database"}, "values": {"lowest_optical_vibration_at_Γ_in_cm⁻¹": 385, "highest_vibration_at_Γ_without_the_longitudinal_shift_in_cm⁻¹": 385}, "notes_on_the_results": {"notes": ["Optical vibrations at Γ in cm⁻¹: 385 (×3). Its kinetic energy is 60% O and 40% Mg. In a polar crystal these are the transverse frequencies.", "Each element's frequency in cm⁻¹, if one of its atoms moved in every primitive cell, all in step, with the other atoms held, as a root mean square over sites and directions: Mg 243 and O 299. That leaves out the forces between an atom and its own copies, the nearest 3.0 Å away, so an atom that moved alone could be far faster. The root mean square of all the frequencies at Γ, with the three acoustic ones as zero, is 272 cm⁻¹."]}, "run_times": {"this_calculation": ["VASP, vdW-DF-cx forces in one displaced cell for Γ phonons, 2 runs (2 atoms, 8×8×8 k-mesh): 12 to 14 s each on 16 vCPUs."]}}